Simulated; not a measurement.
{"formula": "RbLuS2", "space_group": "R-3m", "property": "Seebeck coefficient against doping and temperature", "of": {"carriers": "holes"}, "method": {"name": "Boltzmann equation at a constant relaxation time, on r²SCAN's bands with spin–orbit coupling and without rVV10", "program": "The DFT code and BoltzTraP2 26.3.1", "known_error": "In our only tests with gaps over 1 eV in r²SCAN, on three oxides and TiCoSb, whose gaps reach 2.2 eV, it fell short of all 14 measured coefficients, typically by a third."}, "notes": ["BoltzTraP2 interpolated the bands from 250 k-points that symmetry leaves distinct, and misses further points near the edges by about 1 meV.", "Each mass is that of one parabolic band with as many holes and the same conductivity or Seebeck coefficient.", "While one sign of carrier conducts, the coefficient depends on how the relaxation time changes with energy, and not on its length. The second set of values has scattering in proportion to the density of states, which in doped crystals missed measurements by more, nearly always falling short, and sometimes had the wrong sign.", "The highest power factor is sought among the dopings of 10¹⁷ to 10²¹ per cm³ that give the coefficient the carriers' own sign, and leave the Fermi level within 0.5 eV of the gap.", "Doping only moves the Fermi level in the static crystal's bands, which is crude at 10²¹ per cm³. Phonon drag and polarons are left out, and whether the crystal can be so doped or so heated isn't calculated.", "The remaining notes are on the crystal's structure and ground state.", "The gap in r²SCAN+rVV10 is typically 20 to 30% too narrow, by our tests."], "caution": "Some of these results are doubtful; see the notes after them.", "values": {"net_doping_per_cm3": [1e+18, 1e+19, 1e+20, 1e+21], "seebeck_coefficient_microvolt_per_K": {"300 K": [503, 311, 156, 45], "600 K": [631, 434, 247, 91], "900 K": [698, 500, 306, 138]}, "seebeck_coefficient_with_scattering_by_density_of_states_microvolt_per_K": {"300 K": [408, 217, 73, 22], "600 K": [534, 338, 161, 38], "900 K": [606, 409, 220, 64]}, "seebeck_coefficient_by_axis_microvolt_per_K": {"a": {"300 K": [504, 312, 158, 44], "600 K": [632, 435, 248, 88], "900 K": [696, 498, 304, 133]}, "c": {"300 K": [478, 284, 114, 65], "600 K": [603, 407, 228, 191], "900 K": [737, 540, 355, 231]}}, "conductivity_over_relaxation_time_1e18_per_ohm_m_s": {"300 K": [0.034, 0.33, 2.9, 24], "600 K": [0.028, 0.27, 2.6, 21], "900 K": [0.023, 0.23, 2.3, 19]}, "conductivity_over_relaxation_time_by_axis_1e18_per_ohm_m_s": {"a": {"300 K": [0.048, 0.47, 4.2, 35], "600 K": [0.039, 0.39, 3.8, 31], "900 K": [0.034, 0.33, 3.3, 27]}, "c": {"300 K": [0.0061, 0.059, 0.45, 1.5], "600 K": [0.0037, 0.037, 0.32, 2.4], "900 K": [0.0032, 0.032, 0.31, 3.2]}}, "fermi_level_below_the_valence_band_top_eV": {"300 K": [-0.08, -0.02, 0.06, 0.23], "600 K": [-0.24, -0.12, 0.01, 0.21], "900 K": [-0.42, -0.24, -0.06, 0.18]}, "conductivity_mass_in_electron_masses": {"300 K": [0.83, 0.85, 0.96, 1.2], "600 K": [1.0, 1.0, 1.1, 1.3], "900 K": [1.2, 1.2, 1.2, 1.5]}, "seebeck_mass_in_electron_masses": {"300 K": [1.1, 1.1, 1.4, 1.5], "600 K": [1.5, 1.5, 1.5, 1.6], "900 K": [1.6, 1.6, 1.7, 1.8]}, "highest_power_factor_over_relaxation_time_1e10_W_per_m_K2_s": {"300 K": 8.6, "600 K": 21, "900 K": 36}, "doping_at_that_power_factor_per_cm3": {"300 K": 3e+20, "600 K": 4e+20, "900 K": 9e+20}, "seebeck_coefficient_at_that_power_factor_microvolt_per_K": {"300 K": 103, "600 K": 146, "900 K": 143}, "gap_of_these_bands_eV": 2.57}, "structure": {"cell": {"a": 3.951, "c": 22.792}, "sites": [["Rb", "3a", 0, 0, 0], ["Lu", "3b", 0, 0, 0.5], ["S", "6c", 0, 0, 0.2302]], "relaxed_in": "r²SCAN+rVV10", "starting_structure": "a measured one from the Crystallography Open Database"}, "ground_state": {"method": "r²SCAN+rVV10", "program": "dft", "energy_above_hull_meV_per_atom": 0, "magnetic_order": "none"}, "notes_on_the_results": {"notes": ["The bands have a gap of 2.57 eV, against a gap of 2.62 eV without spin–orbit coupling.", "Within 0.3 eV of their top, the valence bands have maxima at Γ (one valley) and at Γ (one valley, 0.08 eV lower).", "The values without an axis are for grains of all orientations side by side. It can conduct under 5% as well along c as it does at best, so the coefficient there is of little use."]}, "run_times": {"this_property": ["r²SCAN single point, 2 runs (4 atoms): 5 s (100 k-points) and 6 s (400 k-points) on 4 vCPUs (AMD EPYC).", "r²SCAN single point with band energies, 2 runs (4 atoms, 100 k-points): 5 s (bands at 38 k-points) and 7 s (bands at 80 k-points) on 4 vCPUs (AMD EPYC).", "r²SCAN+SOC single point with band energies (4 atoms, 100 k-points, bands at 50 k-points): 14 s on 4 vCPUs (Intel Xeon).", "r²SCAN+SOC single point with band energies, 2 runs (4 atoms, 100 k-points): 6 s (bands at 107 k-points) and 8 s (bands at 133 k-points) on 16 vCPUs (AMD EPYC).", "BoltzTraP2, band interpolation and Boltzmann transport (4 atoms, 4 bands, 250 irreducible k-points): 4 s on 4 vCPUs (AMD EPYC).", "BoltzTraP2, band interpolation and search for valleys (4 atoms, 4 bands, 250 irreducible k-points): 3 s on 4 vCPUs (AMD EPYC).", "Together these used 6.7 vCPU-minutes."]}}